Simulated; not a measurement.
{"formula": "TiIr6Zn5", "space_group": "Cmmm", "property": "electric field gradients and quadrupole couplings", "method": {"name": "r²SCAN", "program": "dft", "known_error": "These runs use's own PAW data, which differ from the ground state's."}, "notes": ["The gradients are for atoms at rest. Vzz is the tensor's principal value of largest size. A coupling is the size of eQVzz/h, for the isotope's tabulated quadrupole moment Q (Stone, IAEA, INDC(NDS)-0833, 2021). A site's number counts its element's sites in the structure's order.", "Spin–orbit coupling is left out, which can move the gradients at and beside Ir. In our tests it moved some heavy elements' by next to nothing, and Bi's in Bi₂Se₃ by over half."], "caution": "Some of these results are doubtful; see the notes after them.", "structure": {"cell": {"a": 4.26, "b": 12.753, "c": 6.048}, "sites": [["Ti", "2a", 0, 0, 0], ["Ir", "4l", 0, 0.5, 0.2518], ["Ir", "8n", 0, 0.1674, 0.2504], ["Zn", "2d", 0, 0, 0.5], ["Zn", "4i", 0, 0.3339, 0], ["Zn", "4j", 0, 0.3342, 0.5]], "relaxed_in": "r²SCAN", "starting_structure": "a guess, made by putting other elements into a known structure and scaling its cell"}, "values": {"sites": {"Ti": {"Vzz_1e21_V_per_m2": -0.18, "asymmetry": 0.98, "isotope": "49Ti", "quadrupole_coupling_size_MHz": 1.09, "highest_NQR_line_MHz": 0.209}, "Ir1": {"Vzz_1e21_V_per_m2": -4.93, "asymmetry": 0.53, "Vzz_axis": "along b", "isotope": "191Ir", "quadrupole_coupling_size_MHz": 97.2, "highest_NQR_line_MHz": 50.8}, "Ir2": {"Vzz_1e21_V_per_m2": 3.59, "asymmetry": 0.4, "Vzz_axis": "at 22° to its shortest bond (to Zn)", "isotope": "191Ir", "quadrupole_coupling_size_MHz": 70.8, "highest_NQR_line_MHz": 36.3}, "Zn1": {"Vzz_1e21_V_per_m2": 1.43, "asymmetry": 0.2, "isotope": "67Zn", "quadrupole_coupling_size_MHz": 4.21, "highest_NQR_line_MHz": 1.25}, "Zn2": {"Vzz_1e21_V_per_m2": -0.28, "asymmetry": 0.99, "isotope": "67Zn", "quadrupole_coupling_size_MHz": 0.824, "highest_NQR_line_MHz": 0.219}, "Zn3": {"Vzz_1e21_V_per_m2": -0.51, "asymmetry": 0.5, "isotope": "67Zn", "quadrupole_coupling_size_MHz": 1.51, "highest_NQR_line_MHz": 0.435}}}, "ground_state": {"method": "r²SCAN", "program": "dft", "energy_above_hull_meV_per_atom": 42, "magnetic_order": "none"}, "notes_on_the_results": {"notes": ["At Ir1, a coarser mesh of k-points changes the gradient by 10%.", "By Löwdin's projections in the DFT code, Ir1's d orbitals hold 8.33 electrons, and dxy + dx²−y² − (dxz + dyz)/2 − dz² is −0.09, with z along the axis of Vzz; Ir2's d orbitals hold 8.36 electrons, and dxy + dx²−y² − (dxz + dyz)/2 − dz² is +0.07, with z along the axis of Vzz. These counts move charge from anions to cations, so they compare only between sites with like neighbours, and to about 0.03 electron. A positive imbalance makes Vzz more positive, but uneven p orbitals, which aren't counted, often outweigh it.", "The gradient at Ir1 and Ir2 is less sure than the known error says.", "At Ti, Zn1, Zn2 and Zn3, a coarser mesh of k-points may change the gradient by up to a quarter, or by 0.04 × 10²¹ V/m² where it is small.", "Where the asymmetry is near 1, Vzz's sign and axis say little."]}, "run_times": {"this_property": ["r²SCAN single point with electric field gradients (12 atoms, 1,152 k-points): 50 s on 4 vCPUs (Intel Xeon).", "r²SCAN single point with electric field gradients on a coarser k-mesh as a check (12 atoms, 540 k-points): 30 s on 4 vCPUs (Intel Xeon).", "r²SCAN single point (12 atoms, 540 k-points): 28 s on 4 vCPUs (AMD EPYC).", "Together these used 7.2 vCPU-minutes."]}}